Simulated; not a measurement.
{"formula": "HoPO4", "space_group": "I4_1/amd", "property": "the optical frequencies, with the atoms that move in each", "method": {"name": "lattice dynamics at Γ, starting from the crystal as relaxed in HSEsol", "program": "our DFT code", "run_in": "HSEsol", "as_run": ["Our DFT code calculated the vibrations at Γ by perturbation theory in HSEsol, for the relaxed crystal."], "in_general": "The harmonic frequencies at the zone centre of the primitive cell are calculated in the ground state's own method and magnetic order, for a metal or an insulator. They leave out the longitudinal shift, anharmonicity and the rest of the zone, so they can't show that a crystal is stable. Against 15 or more crystals' measurements, r²SCAN's and HSE06's highest frequency was typically 2 or 3% off, more if soft. Our DFT code gives the force constants, or VASP the forces on displaced atoms, from which our own scripts take them. The scripts impose the crystal's symmetry and the acoustic sum rule, and find the modes.", "caveats": ["Our PAW files hold the 4f electrons of Ho in the core, as those of a trivalent ion, so its 4f moments and levels are left out unless a method treats that shell by name."]}, "notes": ["Our DFT code calculated the vibrations at Γ by perturbation theory in HSEsol, for the relaxed crystal."], "values": {"lowest_optical_vibration_at_Γ_in_cm⁻¹": 120, "highest_vibration_at_Γ_without_the_longitudinal_shift_in_cm⁻¹": 1095}, "structure": {"origin_choice": 2, "cell": {"a": 6.818, "c": 5.946}, "sites": [["Ho", "4a", 0, 0.75, 0.125], ["P", "4b", 0, 0.25, 0.375], ["O", "16h", 0, 0.0745, 0.214]], "relaxed_in": "HSEsol", "starting_structure": "a measured one from the Crystallography Open Database"}, "notes_on_the_results": {"notes": ["Optical vibrations at Γ in cm⁻¹, each with the element that has the largest share of its kinetic energy: 120 (100% O), 136 (×2, 74% Ho), 146 (94% Ho), 190 (×2, 73% O), 206 (×2, 49% O), 235 (100% O), 276 (54% O), 303 (×2, 74% O), 311 (66% O), 331 (100% O), 343 (×2, 96% O), 421 (100% O), 492 (100% O), 521 (×2, 71% O), 565 (100% O), 583 (×2, 78% O), 637 (66% O), 662 (71% O), 1013 (100% O), 1022 (×2, 59% O), 1027 (100% O), 1052 (×2, 59% O), 1094 (55% O), 1095 (60% O). In a polar crystal these are the transverse frequencies.", "Each element's frequency in cm⁻¹, if one of its atoms moved in every primitive cell, all in step, with the other atoms held, as a root mean square over sites and directions: Ho 159, P 755 and O 612. The root mean square of all the frequencies at Γ, with the three acoustic ones as zero, is 591 cm⁻¹."]}, "run_times": {"this_calculation": ["Our DFT code, HSEsol DFPT Γ-point phonons with their ground state (12 atoms, 4×4×4 k-mesh): 5.4 min on 16 vCPUs (AMD EPYC)."]}}